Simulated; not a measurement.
{"formula": "Ca4BiAsO", "space_group": "I4mm", "property": "infrared spectrum", "method": {"name": "r²SCAN, from the harmonic vibrations at Γ and the Born charges", "program": "dft", "known_error": "In our tests of r²SCAN on 200 measured infrared and Raman lines of 41 crystals, half of the frequencies were within 1.6% and nine in ten within 7%, soft ones worst, but no intensity was compared with a measurement."}, "notes": ["By symmetry, the optical modes are B1, seen in Raman spectra alone; and 5A1 + 6E, seen in both Raman and infrared spectra.", "Only a few kinds of bond are examined in naming a mode's motion, so it may also stretch others.", "The lines are at their harmonic, transverse frequencies. Stability away from Γ wasn't calculated. Intensities are areas, averaged over directions and for a mole of the formula as it's written. A relative one has the largest as 100, and is null where symmetry forbids the line. Brackets give the direction of the field that is absorbed. Only the main shares of the kinetic energy are given.", "The values leave out spin–orbit coupling.", "The remaining notes are on the crystal's structure and ground state.", "Without spin–orbit coupling, the gap in r²SCAN of a compound of Pb, Bi or Po can be far wider than the real one, as it is in PbTe and Bi₂Te₃.", "With spin–orbit coupling a gap in r²SCAN is usually too narrow, so it needn't be nearer the real one than the gap without."], "structure": {"cell": {"a": 4.613, "c": 16.346}, "sites": [["Ca", "2a", 0, 0, 0], ["Ca", "2a", 0, 0, 0.348], ["Ca", "4b", 0, 0.5, 0.1556], ["Bi", "2a", 0, 0, 0.8023], ["As", "2a", 0, 0, 0.5283], ["O", "2a", 0, 0, 0.142]], "relaxed_in": "r²SCAN", "starting_structure": "a calculated one from the Open Quantum Materials Database"}, "values": {"infrared_active_lines": 11, "strongest_line_cm-1": 362, "its_intensity_km_per_mol": 1458, "total_intensity_km_per_mol": 3919, "highest_polar_longitudinal_frequency_cm-1": 405, "lines": [{"frequency_cm-1": 76, "symmetry": "E (⊥ c)", "relative_intensity": 0, "raman_active": true, "kinetic_energy": "Bi 45%, As 32%, Ca 21%"}, {"frequency_cm-1": 108, "symmetry": "E (⊥ c)", "relative_intensity": 45, "raman_active": true, "kinetic_energy": "Ca 69%, As 30%"}, {"frequency_cm-1": 115, "symmetry": "A1 (∥ c)", "relative_intensity": 4, "raman_active": true, "kinetic_energy": "Bi 49%, Ca 30%, As 22%"}, {"frequency_cm-1": 140, "symmetry": "E (⊥ c)", "relative_intensity": 0, "raman_active": true, "kinetic_energy": "Ca 85%"}, {"frequency_cm-1": 143, "symmetry": "B1", "relative_intensity": null, "raman_active": true, "kinetic_energy": "Ca 100%"}, {"frequency_cm-1": 147, "symmetry": "A1 (∥ c)", "relative_intensity": 0, "raman_active": true, "kinetic_energy": "Ca 74%, O 19%"}, {"frequency_cm-1": 148, "symmetry": "E (⊥ c)", "relative_intensity": 23, "raman_active": true, "kinetic_energy": "Ca 82%"}, {"frequency_cm-1": 177, "symmetry": "A1 (∥ c)", "relative_intensity": 31, "raman_active": true, "kinetic_energy": "As 60%, Ca 40%"}, {"frequency_cm-1": 251, "symmetry": "E (⊥ c)", "relative_intensity": 21, "raman_active": true, "kinetic_energy": "Ca 89%"}, {"frequency_cm-1": 255, "symmetry": "A1 (∥ c)", "relative_intensity": 3, "raman_active": true, "kinetic_energy": "Ca 97%"}, {"frequency_cm-1": 337, "symmetry": "A1 (∥ c)", "relative_intensity": 41, "raman_active": true, "kinetic_energy": "O 75%, Ca 25%", "motion": "stretches Ca–O"}, {"frequency_cm-1": 362, "symmetry": "E (⊥ c)", "relative_intensity": 100, "raman_active": true, "kinetic_energy": "O 80%, Ca 20%", "motion": "stretches Ca–O"}]}, "ground_state": {"method": "r²SCAN", "program": "dft", "energy_above_hull_meV_per_atom": 2, "magnetic_order": "none"}, "notes_on_the_results": {"notes": ["The Born charges, as means over directions and each element's atoms, are 2.28 for Ca, −2.77 for Bi, −3.17 for As and −3.19 for O."]}, "run_times": {"this_property": ["r²SCAN DFPT Γ-point phonons, permittivity and Born charges with their ground state (7 atoms, 100 k-points, 600-point k-mesh for the density and further k-points of its own for the field's response): 55 s on 16 vCPUs (AMD EPYC)."]}}